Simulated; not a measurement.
{"series": "on hydroxylated monoclinic ZrO₂(-111), with 4.5 bridging OH per nm²: ZrL₄ binds at O–H and loses L as HL", "what_changes": "the ligand L", "about": "These values are gathered from the members' own records, and the series may have further members that aren't given here. A pair of members is compared in the methods that have both. The methods disagree on it if two put it in opposite orders, each by more than any stated margin, and it's otherwise too close to tell if one is within that margin. Signs are counted likewise. A percentage is null where the mean size is within the margin. Agreement between methods doesn't show that they're right.", "quantities": [{"quantity": "the barrier from the lowest earlier minimum on the surface to the saddle, in eV", "methods_and_checks": ["Plane-wave PAW DFT on slabs in VASP 6.6.1, with no zero-point terms. A learned potential proposed the structures, r²SCAN+rVV10 converged them, and any other method is a single point on those. This sort of step missed our check against measurements. Against 4 measured apparent activation energies, of silanes with silica's OH and of water with Al–CH₃, with zero-point terms added, r²SCAN+rVV10 was off by 0.27 eV on average (31% of their mean size), and too low in 2. On the same structures the error was 0.26 eV (30%) in HSE06-D3(BJ), 0.28 eV (33%) in rev-vdW-DF2, 0.48 eV (56%) in RPBE. Of 5 differences over 0.3 eV between those cases, r²SCAN+rVV10 had the right sign in 3, and was off by 0.45 eV (55%) on average. One reference was measured in supercritical CO₂, and one is our slope through two measured rates. No barrier of a metal precursor, or on a nitride, was checked. As a rough test of energies, one molecule's ligand exchanges in r²SCAN+rVV10 released this share of a whole cycle's measured heat, which includes the film's condensation: 72% for Al₂O₃. These checks, and any counts of repeated searches, are from calculations in our DFT code, another code. On our DFT code's structures for 81 cases, VASP's barriers and energies differed from that code's by a mean 0.016 eV in r²SCAN+rVV10 (1.4% of their mean size), by 0.009 eV or less in HSE06-D3(BJ) and RPBE (under 1%), and by 0.031 eV in rev-vdW-DF2 (3%). In the 38 quickest of 64 cases that were repeated whole, r²SCAN+rVV10's values differed by a median 0.013 eV (1%). But three of those searches ended with another path or site, and had values up to fourfold, or 1.5 eV, apart. RPBE has no dispersion term, so can put a state that dispersion binds, as it does a large adsorbed molecule, far too high. The methods' agreement is therefore also counted without it."], "members": [{"member": "I", "note": "Its own record lists a doubt. Its saddle is very loose, or another motion's.", "r²SCAN+rVV10": 0.94, "HSE06-D3(BJ)": 1.17, "rev-vdW-DF2": 0.84, "RPBE": 0.82}, {"member": "NEt₂", "note": "Its own record lists a doubt.", "r²SCAN+rVV10": 0.19, "HSE06-D3(BJ)": 0.2, "rev-vdW-DF2": 0.18, "RPBE": 0.37}, {"member": "OMe (monomer)", "r²SCAN+rVV10": 0.71, "HSE06-D3(BJ)": 0.68, "rev-vdW-DF2": 0.63, "RPBE": 0.4}, {"member": "OtBu", "note": "Its own record lists a doubt. Its largest rise ends at a product far above its lowest.", "r²SCAN+rVV10": 0.82, "HSE06-D3(BJ)": 0.8, "rev-vdW-DF2": 0.76, "RPBE": 0.63}], "agreement": {"margin": 0.03, "all methods but RPBE": {"on_each_member's_sign": {"agree": 4, "disagree": 0}, "on_each_pair's_order": {"agree": 6, "disagree": 0}}, "all methods": {"on_each_member's_sign": {"agree": 4, "disagree": 0}, "on_each_pair's_order": {"agree": 5, "disagree": 0, "too_close_to_tell": 1}}, "HSE06-D3(BJ) against r²SCAN+rVV10": {"on_each_member's_sign": {"agree": 4, "disagree": 0}, "on_each_pair's_order": {"agree": 6, "disagree": 0}, "mean_difference": 0.0475, "mean_absolute_difference_as_percent_of_the_mean_size": 10.9, "mean_absolute_difference_in_changes_between_members_as_percent_of_their_mean_size": 34.3}, "rev-vdW-DF2 against r²SCAN+rVV10": {"on_each_member's_sign": {"agree": 4, "disagree": 0}, "on_each_pair's_order": {"agree": 6, "disagree": 0}, "mean_difference": -0.0625, "mean_absolute_difference_as_percent_of_the_mean_size": 9.4, "mean_absolute_difference_in_changes_between_members_as_percent_of_their_mean_size": 12.3}, "RPBE against r²SCAN+rVV10": {"on_each_member's_sign": {"agree": 4, "disagree": 0}, "on_each_pair's_order": {"agree": 5, "disagree": 0, "too_close_to_tell": 1}, "mean_difference": -0.11, "mean_absolute_difference_as_percent_of_the_mean_size": 30.1, "mean_absolute_difference_in_changes_between_members_as_percent_of_their_mean_size": 65.3}}}, {"quantity": "the largest rise on the whole way from the reactants to the products, any desorption included, in eV", "methods_and_checks": ["Plane-wave PAW DFT on slabs in VASP 6.6.1, with no zero-point terms. A learned potential proposed the structures, r²SCAN+rVV10 converged them, and any other method is a single point on those. This sort of step missed our check against measurements. Against 4 measured apparent activation energies, of silanes with silica's OH and of water with Al–CH₃, with zero-point terms added, r²SCAN+rVV10 was off by 0.27 eV on average (31% of their mean size), and too low in 2. On the same structures the error was 0.26 eV (30%) in HSE06-D3(BJ), 0.28 eV (33%) in rev-vdW-DF2, 0.48 eV (56%) in RPBE. Of 5 differences over 0.3 eV between those cases, r²SCAN+rVV10 had the right sign in 3, and was off by 0.45 eV (55%) on average. One reference was measured in supercritical CO₂, and one is our slope through two measured rates. No barrier of a metal precursor, or on a nitride, was checked. As a rough test of energies, one molecule's ligand exchanges in r²SCAN+rVV10 released this share of a whole cycle's measured heat, which includes the film's condensation: 72% for Al₂O₃. These checks, and any counts of repeated searches, are from calculations in our DFT code, another code. On our DFT code's structures for 81 cases, VASP's barriers and energies differed from that code's by a mean 0.016 eV in r²SCAN+rVV10 (1.4% of their mean size), by 0.009 eV or less in HSE06-D3(BJ) and RPBE (under 1%), and by 0.031 eV in rev-vdW-DF2 (3%). In the 38 quickest of 64 cases that were repeated whole, r²SCAN+rVV10's values differed by a median 0.013 eV (1%). But three of those searches ended with another path or site, and had values up to fourfold, or 1.5 eV, apart. RPBE has no dispersion term, so can put a state that dispersion binds, as it does a large adsorbed molecule, far too high. The methods' agreement is therefore also counted without it."], "members": [{"member": "I", "note": "Its own record lists a doubt.", "r²SCAN+rVV10": 1.19, "HSE06-D3(BJ)": 1.58, "rev-vdW-DF2": 1.05, "RPBE": 0.82}, {"member": "NEt₂", "note": "Its own record lists a doubt.", "r²SCAN+rVV10": 0.19, "HSE06-D3(BJ)": 0.2, "rev-vdW-DF2": 0.18, "RPBE": 1.56}, {"member": "OMe (monomer)", "r²SCAN+rVV10": 1.28, "HSE06-D3(BJ)": 1.14, "rev-vdW-DF2": 1.11, "RPBE": 0.4}, {"member": "OtBu", "note": "Its own record lists a doubt. Its largest rise ends at a product far above its lowest.", "r²SCAN+rVV10": 1.67, "HSE06-D3(BJ)": 1.58, "rev-vdW-DF2": 1.53, "RPBE": 2.43}], "agreement": {"margin": 0.03, "all methods but RPBE": {"on_each_member's_sign": {"agree": 4, "disagree": 0}, "on_each_pair's_order": {"agree": 4, "disagree": 1, "too_close_to_tell": 1}}, "all methods": {"on_each_member's_sign": {"agree": 4, "disagree": 0}, "on_each_pair's_order": {"agree": 2, "disagree": 3, "too_close_to_tell": 1}}, "HSE06-D3(BJ) against r²SCAN+rVV10": {"on_each_member's_sign": {"agree": 4, "disagree": 0}, "on_each_pair's_order": {"agree": 4, "disagree": 1, "too_close_to_tell": 1}, "mean_difference": 0.0425, "mean_absolute_difference_as_percent_of_the_mean_size": 14.5, "mean_absolute_difference_in_changes_between_members_as_percent_of_their_mean_size": 37.3}, "rev-vdW-DF2 against r²SCAN+rVV10": {"on_each_member's_sign": {"agree": 4, "disagree": 0}, "on_each_pair's_order": {"agree": 6, "disagree": 0}, "mean_difference": -0.115, "mean_absolute_difference_as_percent_of_the_mean_size": 10.6, "mean_absolute_difference_in_changes_between_members_as_percent_of_their_mean_size": 10.6}, "RPBE against r²SCAN+rVV10": {"on_each_member's_sign": {"agree": 4, "disagree": 0}, "on_each_pair's_order": {"agree": 3, "disagree": 3}, "mean_difference": 0.22, "mean_absolute_difference_as_percent_of_the_mean_size": 78.1, "mean_absolute_difference_in_changes_between_members_as_percent_of_their_mean_size": 174.0}}}, {"quantity": "the saddle's energy from the gas, in eV", "methods_and_checks": ["Plane-wave PAW DFT on slabs in VASP 6.6.1, with no zero-point terms. A learned potential proposed the structures, r²SCAN+rVV10 converged them, and any other method is a single point on those. This sort of step missed our check against measurements. Against 4 measured apparent activation energies, of silanes with silica's OH and of water with Al–CH₃, with zero-point terms added, r²SCAN+rVV10 was off by 0.27 eV on average (31% of their mean size), and too low in 2. On the same structures the error was 0.26 eV (30%) in HSE06-D3(BJ), 0.28 eV (33%) in rev-vdW-DF2, 0.48 eV (56%) in RPBE. Of 5 differences over 0.3 eV between those cases, r²SCAN+rVV10 had the right sign in 3, and was off by 0.45 eV (55%) on average. One reference was measured in supercritical CO₂, and one is our slope through two measured rates. No barrier of a metal precursor, or on a nitride, was checked. As a rough test of energies, one molecule's ligand exchanges in r²SCAN+rVV10 released this share of a whole cycle's measured heat, which includes the film's condensation: 72% for Al₂O₃. These checks, and any counts of repeated searches, are from calculations in our DFT code, another code. On our DFT code's structures for 81 cases, VASP's barriers and energies differed from that code's by a mean 0.016 eV in r²SCAN+rVV10 (1.4% of their mean size), by 0.009 eV or less in HSE06-D3(BJ) and RPBE (under 1%), and by 0.031 eV in rev-vdW-DF2 (3%). In the 38 quickest of 64 cases that were repeated whole, r²SCAN+rVV10's values differed by a median 0.013 eV (1%). But three of those searches ended with another path or site, and had values up to fourfold, or 1.5 eV, apart. RPBE has no dispersion term, so can put a state that dispersion binds, as it does a large adsorbed molecule, far too high. The methods' agreement is therefore also counted without it."], "members": [{"member": "I", "note": "Its own record lists a doubt. Its saddle is very loose, or another motion's.", "r²SCAN+rVV10": -1.94, "HSE06-D3(BJ)": -2.62, "rev-vdW-DF2": -1.69, "RPBE": 0.06}, {"member": "NEt₂", "note": "Its own record lists a doubt.", "r²SCAN+rVV10": -1.88, "HSE06-D3(BJ)": -2.19, "rev-vdW-DF2": -1.5, "RPBE": 1.56}, {"member": "OMe (monomer)", "r²SCAN+rVV10": -3.39, "HSE06-D3(BJ)": -3.53, "rev-vdW-DF2": -2.95, "RPBE": -0.86}, {"member": "OtBu", "note": "Its own record lists a doubt. Its largest rise ends at a product far above its lowest.", "r²SCAN+rVV10": -2.02, "HSE06-D3(BJ)": -2.25, "rev-vdW-DF2": -1.42, "RPBE": 2.43}], "agreement": {"margin": 0.03, "all methods but RPBE": {"on_each_member's_sign": {"agree": 4, "disagree": 0}, "on_each_pair's_order": {"agree": 4, "disagree": 2}}, "all methods": {"on_each_member's_sign": {"agree": 1, "disagree": 3}, "on_each_pair's_order": {"agree": 4, "disagree": 2}}, "HSE06-D3(BJ) against r²SCAN+rVV10": {"on_each_member's_sign": {"agree": 4, "disagree": 0}, "on_each_pair's_order": {"agree": 5, "disagree": 1}, "mean_difference": -0.34, "mean_absolute_difference_as_percent_of_the_mean_size": 14.7, "mean_absolute_difference_in_changes_between_members_as_percent_of_their_mean_size": 36.9}, "rev-vdW-DF2 against r²SCAN+rVV10": {"on_each_member's_sign": {"agree": 4, "disagree": 0}, "on_each_pair's_order": {"agree": 4, "disagree": 2}, "mean_difference": 0.417, "mean_absolute_difference_as_percent_of_the_mean_size": 18.1, "mean_absolute_difference_in_changes_between_members_as_percent_of_their_mean_size": 24.1}, "RPBE against r²SCAN+rVV10": {"on_each_member's_sign": {"agree": 1, "disagree": 3}, "on_each_pair's_order": {"agree": 4, "disagree": 2}, "mean_difference": 3.1, "mean_absolute_difference_as_percent_of_the_mean_size": 134.6, "mean_absolute_difference_in_changes_between_members_as_percent_of_their_mean_size": 179.2}}}, {"quantity": "the adsorption energy, in eV", "methods_and_checks": ["Plane-wave PAW DFT on slabs in VASP 6.6.1, with no zero-point terms. A learned potential proposed the structures, r²SCAN+rVV10 converged them, and any other method is a single point on those. This sort of step missed our check against measurements. Against 4 measured apparent activation energies, of silanes with silica's OH and of water with Al–CH₃, with zero-point terms added, r²SCAN+rVV10 was off by 0.27 eV on average (31% of their mean size), and too low in 2. On the same structures the error was 0.26 eV (30%) in HSE06-D3(BJ), 0.28 eV (33%) in rev-vdW-DF2, 0.48 eV (56%) in RPBE. Of 5 differences over 0.3 eV between those cases, r²SCAN+rVV10 had the right sign in 3, and was off by 0.45 eV (55%) on average. One reference was measured in supercritical CO₂, and one is our slope through two measured rates. No barrier of a metal precursor, or on a nitride, was checked. As a rough test of energies, one molecule's ligand exchanges in r²SCAN+rVV10 released this share of a whole cycle's measured heat, which includes the film's condensation: 72% for Al₂O₃. These checks, and any counts of repeated searches, are from calculations in our DFT code, another code. On our DFT code's structures for 81 cases, VASP's barriers and energies differed from that code's by a mean 0.016 eV in r²SCAN+rVV10 (1.4% of their mean size), by 0.009 eV or less in HSE06-D3(BJ) and RPBE (under 1%), and by 0.031 eV in rev-vdW-DF2 (3%). In the 38 quickest of 64 cases that were repeated whole, r²SCAN+rVV10's values differed by a median 0.013 eV (1%). But three of those searches ended with another path or site, and had values up to fourfold, or 1.5 eV, apart. RPBE has no dispersion term, so can put a state that dispersion binds, as it does a large adsorbed molecule, far too high. The methods' agreement is therefore also counted without it."], "members": [{"member": "I", "note": "Its own record lists a doubt. In its adsorbed state a bond of the surface's own has already changed.", "r²SCAN+rVV10": -2.88, "HSE06-D3(BJ)": -3.79, "rev-vdW-DF2": -2.53, "RPBE": -0.75}, {"member": "NEt₂", "note": "Its own record lists a doubt. In its adsorbed state a bond of the surface's own has already changed.", "r²SCAN+rVV10": -2.07, "HSE06-D3(BJ)": -2.39, "rev-vdW-DF2": -1.68, "RPBE": 1.18}, {"member": "OMe (monomer)", "note": "In its adsorbed state a bond of the surface's own has already changed.", "r²SCAN+rVV10": -4.09, "HSE06-D3(BJ)": -4.22, "rev-vdW-DF2": -3.58, "RPBE": -1.26}, {"member": "OtBu", "note": "Its own record lists a doubt. In its adsorbed state a bond of the surface's own has already changed. Its largest rise ends at a product far above its lowest.", "r²SCAN+rVV10": -2.83, "HSE06-D3(BJ)": -3.04, "rev-vdW-DF2": -2.17, "RPBE": 1.79}], "agreement": {"margin": 0.03, "all methods but RPBE": {"on_each_member's_sign": {"agree": 4, "disagree": 0}, "on_each_pair's_order": {"agree": 6, "disagree": 0}}, "all methods": {"on_each_member's_sign": {"agree": 2, "disagree": 2}, "on_each_pair's_order": {"agree": 5, "disagree": 1}}, "HSE06-D3(BJ) against r²SCAN+rVV10": {"on_each_member's_sign": {"agree": 4, "disagree": 0}, "on_each_pair's_order": {"agree": 6, "disagree": 0}, "mean_difference": -0.393, "mean_absolute_difference_as_percent_of_the_mean_size": 13.2, "mean_absolute_difference_in_changes_between_members_as_percent_of_their_mean_size": 40.1}, "rev-vdW-DF2 against r²SCAN+rVV10": {"on_each_member's_sign": {"agree": 4, "disagree": 0}, "on_each_pair's_order": {"agree": 6, "disagree": 0}, "mean_difference": 0.477, "mean_absolute_difference_as_percent_of_the_mean_size": 16.1, "mean_absolute_difference_in_changes_between_members_as_percent_of_their_mean_size": 17.2}, "RPBE against r²SCAN+rVV10": {"on_each_member's_sign": {"agree": 2, "disagree": 2}, "on_each_pair's_order": {"agree": 5, "disagree": 1}, "mean_difference": 3.21, "mean_absolute_difference_as_percent_of_the_mean_size": 108.1, "mean_absolute_difference_in_changes_between_members_as_percent_of_their_mean_size": 129.1}}}, {"quantity": "the reaction energy, in eV", "methods_and_checks": ["Plane-wave PAW DFT on slabs in VASP 6.6.1, with no zero-point terms. A learned potential proposed the structures, r²SCAN+rVV10 converged them, and any other method is a single point on those. This sort of step missed our check against measurements. Against 4 measured apparent activation energies, of silanes with silica's OH and of water with Al–CH₃, with zero-point terms added, r²SCAN+rVV10 was off by 0.27 eV on average (31% of their mean size), and too low in 2. On the same structures the error was 0.26 eV (30%) in HSE06-D3(BJ), 0.28 eV (33%) in rev-vdW-DF2, 0.48 eV (56%) in RPBE. Of 5 differences over 0.3 eV between those cases, r²SCAN+rVV10 had the right sign in 3, and was off by 0.45 eV (55%) on average. One reference was measured in supercritical CO₂, and one is our slope through two measured rates. No barrier of a metal precursor, or on a nitride, was checked. As a rough test of energies, one molecule's ligand exchanges in r²SCAN+rVV10 released this share of a whole cycle's measured heat, which includes the film's condensation: 72% for Al₂O₃. These checks, and any counts of repeated searches, are from calculations in our DFT code, another code. On our DFT code's structures for 81 cases, VASP's barriers and energies differed from that code's by a mean 0.016 eV in r²SCAN+rVV10 (1.4% of their mean size), by 0.009 eV or less in HSE06-D3(BJ) and RPBE (under 1%), and by 0.031 eV in rev-vdW-DF2 (3%). In the 38 quickest of 64 cases that were repeated whole, r²SCAN+rVV10's values differed by a median 0.013 eV (1%). But three of those searches ended with another path or site, and had values up to fourfold, or 1.5 eV, apart. RPBE has no dispersion term, so can put a state that dispersion binds, as it does a large adsorbed molecule, far too high. The methods' agreement is therefore also counted without it."], "members": [{"member": "I", "note": "Its own record lists a doubt.", "r²SCAN+rVV10": -2.05, "HSE06-D3(BJ)": -2.71, "rev-vdW-DF2": -1.82, "RPBE": -0.26}, {"member": "NEt₂", "note": "Its own record lists a doubt.", "r²SCAN+rVV10": -2.93, "HSE06-D3(BJ)": -3.32, "rev-vdW-DF2": -2.48, "RPBE": -0.21}, {"member": "OMe (monomer)", "r²SCAN+rVV10": -2.81, "HSE06-D3(BJ)": -3.07, "rev-vdW-DF2": -2.47, "RPBE": -1.09}, {"member": "OtBu", "note": "Its own record lists a doubt. Its largest rise ends at a product far above its lowest.", "r²SCAN+rVV10": -2.41, "HSE06-D3(BJ)": -2.7, "rev-vdW-DF2": -1.97, "RPBE": 0.44}], "agreement": {"margin": 0.03, "all methods but RPBE": {"on_each_member's_sign": {"agree": 4, "disagree": 0}, "on_each_pair's_order": {"agree": 4, "disagree": 0, "too_close_to_tell": 2}}, "all methods": {"on_each_member's_sign": {"agree": 3, "disagree": 1}, "on_each_pair's_order": {"agree": 3, "disagree": 3}}, "HSE06-D3(BJ) against r²SCAN+rVV10": {"on_each_member's_sign": {"agree": 4, "disagree": 0}, "on_each_pair's_order": {"agree": 5, "disagree": 0, "too_close_to_tell": 1}, "mean_difference": -0.4, "mean_absolute_difference_as_percent_of_the_mean_size": 15.7, "mean_absolute_difference_in_changes_between_members_as_percent_of_their_mean_size": 42.8}, "rev-vdW-DF2 against r²SCAN+rVV10": {"on_each_member's_sign": {"agree": 4, "disagree": 0}, "on_each_pair's_order": {"agree": 5, "disagree": 0, "too_close_to_tell": 1}, "mean_difference": 0.365, "mean_absolute_difference_as_percent_of_the_mean_size": 14.3, "mean_absolute_difference_in_changes_between_members_as_percent_of_their_mean_size": 25.0}, "RPBE against r²SCAN+rVV10": {"on_each_member's_sign": {"agree": 3, "disagree": 1}, "on_each_pair's_order": {"agree": 3, "disagree": 3}, "mean_difference": 2.27, "mean_absolute_difference_as_percent_of_the_mean_size": 89.0, "mean_absolute_difference_in_changes_between_members_as_percent_of_their_mean_size": 142.1}}}]}